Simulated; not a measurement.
{"formula": "Li5BrCl4", "space_group": "C2/m", "property": "relaxed structure and formation energy", "method": {"name": "r²SCAN", "program": "dft", "known_error": "On oxides and halides in our tests, it missed measured formation enthalpies by 0.07 eV per atom and volumes by 1% on average. Its competing phases and elements may have used any of our builds. Put on one zero, their energies agreed within 0.13 meV per atom in nine of ten, but about one magnetic run in fifty ended in another state."}, "notes": ["A learned potential took the relaxation's first steps, and DFT finished it. No distortion of lower symmetry was looked for, except any that an order of spins or orbitals brings, so the crystal may be unstable against one.", "The hull is built from a list of measured and predicted phases of these elements, in the same method. Most of those were relaxed by a learned potential and then loosely by DFT, which in a few left the potential's cell as it was.", "A label such as Li1 counts that element's sites, in the structure's order.", "The formation energy is relative to bcc Li, solid Br₂ and Cl₂ molecules.", "Our list of phases has no other structure of this formula, so none was compared.", "The gap of a halide in r²SCAN is typically 25 to 35% too narrow, by our tests."], "structure": {"cell": {"a": 12.173, "b": 3.671, "c": 8.998, "beta": 119.49}, "sites": [["Li", "2a", 0, 0, 0], ["Li", "4i", 0.2046, 0, 0.8088], ["Li", "4i", 0.3956, 0, 0.6082], ["Br", "2c", 0, 0, 0.5], ["Cl", "4i", 0.1978, 0, 0.2966], ["Cl", "4i", 0.3987, 0, 0.0955]], "relaxed_in": "r²SCAN", "before_relaxation": {"source": "a calculated one from the Alexandria database", "space_group": "C2/m", "cell": {"a": 12.269, "b": 3.698, "c": 9.07, "beta": 119.45}, "sites": [["Li", "2a", 0, 0, 0], ["Li", "4i", 0.2042, 0, 0.8089], ["Li", "4i", 0.3953, 0, 0.608], ["Br", "2c", 0, 0, 0.5], ["Cl", "4i", 0.198, 0, 0.2967], ["Cl", "4i", 0.3987, 0, 0.0954]]}}, "values": {"formation_energy_eV_per_atom": -1.997, "energy_above_hull_meV_per_atom": 8, "cohesive_energy_eV_per_atom": 3.44, "band_gap_eV": 6.41, "gap_is_direct": false, "least_direct_gap_eV": 6.49, "density_g_per_cm3": 2.43, "volume_Å3_per_atom": 17.5, "magnetic_order": "none", "dimensions_of_bonding": 3, "is_polar": false, "nearest_neighbours_Å": {"Li–Cl": 2.5, "Li–Br": 2.67}, "neighbours": {"Li1": "6 Cl (2 at 2.57 and 4 at 2.58 Å) [LiCl₆ octahedron]", "Li2": "5 Cl (1 at 2.50, 2 at 2.60 and 2 at 2.61 Å) and 1 Br at 2.67 Å [LiCl₅Br octahedron]", "Li3": "4 Cl (2 at 2.52, 1 at 2.61 and 1 at 2.65 Å) and 2 Br at 2.67 Å [LiCl₄Br₂ octahedron, angles 87 to 93°]", "Br": "6 Li at 2.67 Å", "Cl1": "6 Li at 2.52 to 2.65 Å", "Cl2": "6 Li at 2.50 to 2.61 Å"}, "shortest_distances_of_other_pairs_Å": {"Li–Li": 3.56}, "lowest_mixture_of_other_formulas": [{"formula": "LiCl", "space_group": "Fm-3m", "share_of_atoms": 0.8, "formation_energy_eV_per_atom": -2.071, "structure_is_from": "the Materials Project"}, {"formula": "LiBr", "space_group": "P6_3mc", "share_of_atoms": 0.2, "formation_energy_eV_per_atom": -1.743, "structure_is_from": "the Materials Project"}], "energy_above_that_mixture_meV_per_atom": 8}, "notes_on_the_results": {"notes": ["Through its 6 Cl, Li1 shares edges with 12 Li, and corners with 6 Li (Li–Cl–Li 178 to 180°). Through its 1 Br and 5 Cl, Li2 shares edges with 12 Li, and corners with 6 Li (Li–Cl/Br–Li 178 to 180°). Through its 2 Br and 4 Cl, Li3 shares edges with 12 Li, and corners with 6 Li (Li–Cl/Br–Li 178 to 180°).", "The LiBr in the mixture lies 7 meV per atom below its usual form, which is in space group Fm-3m (COD 9008664).", "The relaxed crystal is itself among the listed phases, one from Alexandria.", "No moments survive from a start with parallel spins.", "The band gap is indirect, from the zone-boundary point k = (1, 0, −0.5) to Γ. The least direct gap lies at Γ. Here k is in the reciprocal axes of the conventional cell."]}, "run_times": {"relaxation_and_ground_state": ["The learned potential PET-MAD, first guess at the structure, which DFT may not use (10 atoms): 13 s on 4 vCPUs (AMD EPYC).", "r²SCAN single point, 2 runs (10 atoms): 13 s (54 k-points, spin-polarised) and 14 s (240 k-points) on 4 vCPUs (Intel Xeon).", "r²SCAN relaxation (10 atoms, 54 k-points, 4 steps): 12 s on 4 vCPUs (Intel Xeon).", "r²SCAN single point with band energies, 2 runs (10 atoms, 54 k-points): 10 s (bands at 20 k-points) and 11 s (bands at 115 k-points) on 4 vCPUs (Intel Xeon).", "Together these used 4.9 vCPU-minutes."]}}